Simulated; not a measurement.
{"formula": "Sr2SbAs2", "space_group": "P4/mbm", "property": "plasma frequency and Fermi velocity", "method": {"name": "r²SCAN+rVV10", "program": "The DFT code and BoltzTraP2 26.3.1", "known_error": "In our tests on 28 metals, its plasma frequencies missed the measured ones by 13% in the median and were mostly too high, most of all in the magnets Fe and FeSn, at 1.7 and 2.6 times the measured."}, "notes": ["BoltzTraP2 interpolated the bands from 512 irreducible k-points. The sums over the Fermi surface are at 300 K, without spin–orbit coupling. The plasma frequency is Drude's, unscreened. All electrons are taken to have one mean free path λ, which isn't calculated. Correlations that make electrons heavier are left out."], "values": {"plasma_frequency_eV": 2.77, "rms_fermi_velocity_1e5_m_per_s": 3.71, "resistivity_times_mean_free_path_1e-16_ohm_m2": 28.8, "lowest_plasma_frequency_eV": 2.3, "highest_plasma_frequency_eV": 3.54, "resistivity_times_mean_free_path_along_best_axis_1e-16_ohm_m2": 24.8, "resistivity_times_mean_free_path_along_worst_axis_1e-16_ohm_m2": 31.3}, "structure": {"cell": {"a": 7.994, "c": 4.309}, "sites": [["Sr", "4g", 0.1518, 0.6518, 0], ["Sb", "2b", 0, 0, 0.5], ["As", "4h", 0.3423, 0.8423, 0.5]], "relaxed_in": "r²SCAN+rVV10", "starting_structure": "a calculated one from the Alexandria database"}, "ground_state": {"method": "r²SCAN+rVV10", "program": "dft", "energy_above_hull_meV_per_atom": 107, "magnetic_order": "none"}, "notes_on_the_results": {"notes": ["The plasma frequency is 2.30 eV in the ab plane and 3.54 along c, with a root mean square of 2.77. On their own k-mesh, these sums have 0.59 states per eV and atom at the Fermi level.", "The resistivity times λ is 31.3 × 10⁻¹⁶ Ω m² in the ab plane and 24.8 along c, with a harmonic mean of 28.8."]}, "run_times": {"this_property": ["r²SCAN+rVV10 single point with band energies, 7 runs (10 atoms, 160 k-points): from 6 s (bands at 40 k-points) to 21 s (bands at 320 k-points) on 16 vCPUs, summing to 88 s.", "BoltzTraP2, band interpolation and Boltzmann transport, 4 runs (10 atoms, 5 bands): from 4 s (40 irreducible k-points) to 8 s (512 irreducible k-points) on 4 vCPUs (AMD EPYC), summing to 22 s.", "Together these used 25 vCPU-minutes."]}}